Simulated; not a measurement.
{"formula": "Sb2S3", "space_group": "Pnma", "property": "a dopant's or impurity's charge states, levels and formation energy", "of": {"defect": "Mo on Sb's site", "site": ["Sb", "4c", 0.3524, 0.25, 0.9652]}, "series": ["Guests on Sb's site in Sb2S3 (Pnma)", "Mo on Sb's site in different crystals"], "results": {"r²SCAN+rVV10": {"method": {"name": "r²SCAN+rVV10 supercell at one k-point, searched from several starting structures in PBEsol, corrected for its size, and set against HSE06's band edges, with the energies of the states that are stable or nearly so from a larger supercell of 120 atoms at four k-points", "program": "VASP 6.6.1 for the supercells and the alignment of the band edges, and our DFT code for the host's permittivities, gap in HSE06 and competing phases, with our own scripts for the search, the relaxations and the size correction", "known_error": "As it's run here, against 33 measured levels of 4d and 5d metals on a site (21 in Si or Ge), this method was 0.18 eV off on average, or 14% of the gap (35% at worst), and mostly too high, where guessing mid-gap is 26% off. Any that it didn't find in the gap (5) count as at its edge. That passed our mark. The tests of the method as it's run here weren't blind: the calculation, and our rules for which values count, were refined after results on those cases had been seen, though nothing was fitted to them. Formation energies were checked only for 8 interstitial 3d metals in Si, and were 0.43 eV (16%) from measured ones on average, and mostly too low.", "formation_energies": "They are VASP's, all lowered by 0.03 eV, which is our DFT code's difference from it on single points at a charge of 0, each with its own elements. That is because VASP's PAW files here are lighter."}, "values": {"host_band_gap_in_HSE06_eV": 1.83, "stable_charges": [3, 2, 1, 0, -2], "further_charges_may_be_stable": true, "transition_levels": [{"charges": "+3/+2", "above_valence_band_eV": 0.51, "below_conduction_band_eV": 1.32}, {"charges": "+2/+1", "above_valence_band_eV": 0.71, "below_conduction_band_eV": 1.11}, {"charges": "+1/0", "above_valence_band_eV": 0.75, "below_conduction_band_eV": 1.08}, {"charges": "0/-2", "above_valence_band_eV": 1.46, "below_conduction_band_eV": 0.37}], "formation_energy_with_fermi_level_at_valence_band_top_eV": {"+3": -0.17, "+2": 0.33, "+1": 1.05, "0": 1.79, "-1": 3.32, "-2": 4.71, "-3": 6.57}, "formation_energy_with_fermi_level_in_mid_gap_eV": 1.79, "growth_for_these_energies": {"favours_the_defect": "most", "chemical_potentials_from_elements_at_0_K_eV": {"Mo": -1.92, "Sb": 0.0}, "in_equilibrium_with": ["elemental Sb", "solid MoS₂ from the Materials Project"]}, "unpaired_electrons": {"+3": 0, "+2": 1, "+1": 2, "0": 3, "-2": 3}, "capture_of_a_carrier": {"check_of_the_relaxation_energy": {"method": "r²SCAN+rVV10 in VASP, on its own structures, corrected for each cell's size", "in_the_first_supercell_at_one_k_point_eV": 0.28, "in_120_atoms_with_four_k_points_eV": 0.35}, "charge_before": 1, "captures": "electron", "zero_phonon_line_eV": 1.08, "relaxation_energy_eV": 0.28, "mean_phonon_energy_meV": 27, "huang_rhys_factor": 10.5, "classical_barrier_to_nonradiative_capture_eV": 0.57, "emission_peak_if_radiative_eV": 0.8, "emission_width_at_300_K_eV": 0.3}}, "bader_charges": {"method": "Bader's partition of r²SCAN+rVV10's density in our DFT code, on VASP's structures and spins, in units of e. They are usually much smaller than formal charges.", "by_the_cell's_charge": {"+3": {"guest": 1.69, "atom_that_it_replaces": 1.29, "nearest_neighbours": [{"element": "S", "count": 6, "mean_charge": -0.75, "in_the_perfect_crystal": -0.86}]}, "+2": {"guest": 1.63, "atom_that_it_replaces": 1.29, "nearest_neighbours": [{"element": "S", "count": 6, "mean_charge": -0.79, "in_the_perfect_crystal": -0.86}]}, "+1": {"guest": 1.55, "atom_that_it_replaces": 1.29, "nearest_neighbours": [{"element": "S", "count": 6, "mean_charge": -0.84, "in_the_perfect_crystal": -0.86}]}, "0": {"guest": 1.42, "atom_that_it_replaces": 1.29, "nearest_neighbours": [{"element": "S", "count": 6, "mean_charge": -0.88, "in_the_perfect_crystal": -0.86}]}, "−2": {"guest": 1.4, "atom_that_it_replaces": 1.29, "nearest_neighbours": [{"element": "S", "count": 6, "mean_charge": -0.89, "in_the_perfect_crystal": -0.86}]}}}, "second_code": {"method": "Our DFT code repeated the stable states in r²SCAN+rVV10 as single points on VASP's structures and spins, with its own PAW files and its own energies of the elements. It then searched each for a lower electronic state, with the spin free and the atoms held. The structures, the band edges, any change in a larger supercell and any hydrogen-like estimate are taken from the first calculation, so those aren't checked.", "levels_above_valence_band": {"(+3/+2)": {"VASP_eV": 0.51, "dft_eV": 0.5, "difference_as_percent_of_the_gap": -0.4}, "(+2/+1)": {"VASP_eV": 0.71, "dft_eV": 0.71, "difference_as_percent_of_the_gap": -0.3}, "(+1/0)": {"VASP_eV": 0.75, "dft_eV": 0.74, "difference_as_percent_of_the_gap": -0.4}, "(0/−2)": {"VASP_eV": 1.46, "dft_eV": 1.47, "difference_as_percent_of_the_gap": 0.7}}, "formation_energy_from_the_elements_in_mid_gap": {"VASP_eV": -0.09, "dft_eV": -0.12}, "search_by_charge": {"+3": "It found no state more than 0.05 eV lower.", "+2": "It found no state more than 0.05 eV lower.", "+1": "It found no state more than 0.05 eV lower.", "0": "It found no state more than 0.05 eV lower.", "−2": "It found no state more than 0.05 eV lower."}}, "g0w0": {"method": "Our DFT code ran G₀W₀ from r²SCAN, without spin–orbit coupling, on the host's own cell, with a k-mesh of 4×2×2, and on the defect's closed shells, with the supercell's 60 sites and one k-point. A closed shell's quasiparticle gives the level with the atoms held, and our own code corrects that for the cell's size, taking its charge as a point. VASP's energy of the relaxation that follows is added where an electron leaves, and subtracted where one arrives. A level that takes several electrons at once is the mean of its steps. These levels weren't converged in the cell's size or checked against measurements, and a d or f level can depend strongly on the functional from which G₀W₀ starts.", "host's_gap_eV": 1.91, "levels": {"(+3/+2)": {"r²SCAN+rVV10's_level_as_percent_of_HSE06's_gap": 28, "G₀W₀'s_level_above_its_valence_band_eV": 0.61, "as_percent_of_its_gap": 32, "steps": [{"from_charge": 3, "to_charge": 2, "G₀W₀'s_level_with_the_atoms_held_eV": 1.0, "r²SCAN+rVV10's_relaxation_energy_eV": 0.24, "change_in_a_larger_supercell_eV": -0.14}]}}}}, "HSE06": {"method": {"name": "HSE06 supercell at one k-point, with the atoms relaxed from where r²SCAN+rVV10 left them after a search in PBEsol, and corrected for its size, with r²SCAN+rVV10's changes of energy in a larger supercell of 120 atoms at four k-points", "program": "Our DFT code, after the semilocal runs in VASP 6.6.1, with our own scripts for the search, the relaxations and the size correction", "known_error": "As it's run here, against 33 measured levels of 4d and 5d metals on a site (21 in Si or Ge), this method was 0.12 eV off on average, or 10% of the gap (32% at worst), and mostly too high, where guessing mid-gap is 26% off. Any that it didn't find in the gap (6) count as at its edge. That passed our mark. The tests of the method as it's run here weren't blind: the calculation, and our rules for which values count, were refined after results on those cases had been seen, though nothing was fitted to them."}, "values": {"host_band_gap_eV": 1.84, "stable_charges": [3, 2, 1, 0, -2], "further_charges_may_be_stable": true, "transition_levels": [{"charges": "+3/+2", "above_valence_band_eV": 0.32, "below_conduction_band_eV": 1.51}, {"charges": "+2/+1", "above_valence_band_eV": 0.53, "below_conduction_band_eV": 1.3}, {"charges": "+1/0", "above_valence_band_eV": 0.64, "below_conduction_band_eV": 1.19}, {"charges": "0/-2", "above_valence_band_eV": 1.53, "below_conduction_band_eV": 0.31}], "capture_of_a_carrier": {"check_of_the_relaxation_energy": {"method": "r²SCAN+rVV10 in VASP, on its own structures, corrected for each cell's size", "in_the_first_supercell_at_one_k_point_eV": 0.28, "in_120_atoms_with_four_k_points_eV": 0.35}, "charge_before": 1, "captures": "electron", "zero_phonon_line_eV": 1.19, "relaxation_energy_eV": 0.33, "mean_phonon_energy_meV": 33, "huang_rhys_factor": 10.0, "classical_barrier_to_nonradiative_capture_eV": 0.58, "emission_peak_if_radiative_eV": 0.87, "emission_width_at_300_K_eV": 0.32}}}, "DD-RSH-CAM": {"method": {"name": "DD-RSH-CAM supercell at one k-point, with the atoms relaxed from where r²SCAN+rVV10 left them after a search in PBEsol, and corrected for its size, with r²SCAN+rVV10's changes of energy in a larger supercell of 120 atoms at four k-points", "program": "Our DFT code, after the semilocal runs in VASP 6.6.1, with our own scripts for the search, the relaxations and the size correction", "known_error": "As it's run here, against 31 measured levels of 4d and 5d metals on a site (21 in Si or Ge), this method was 0.17 eV off on average, or 13% of the gap (32% at worst), and mostly too high, where guessing mid-gap is 25% off. Any that it didn't find in the gap (6) count as at its edge. That passed our mark. It gave no value for 2 more. The tests of the method as it's run here weren't blind: the calculation, and our rules for which values count, were refined after results on those cases had been seen, though nothing was fitted to them."}, "values": {"host_band_gap_eV": 1.81, "stable_charges": [3, 2, 1, 0, -2], "further_charges_may_be_stable": true, "transition_levels": [{"charges": "+3/+2", "above_valence_band_eV": 0.29, "below_conduction_band_eV": 1.53}, {"charges": "+2/+1", "above_valence_band_eV": 0.41, "below_conduction_band_eV": 1.4}, {"charges": "+1/0", "above_valence_band_eV": 0.53, "below_conduction_band_eV": 1.28}, {"charges": "0/-2", "above_valence_band_eV": 1.5, "below_conduction_band_eV": 0.31}], "capture_of_a_carrier": {"check_of_the_relaxation_energy": {"method": "r²SCAN+rVV10 in VASP, on its own structures, corrected for each cell's size", "in_the_first_supercell_at_one_k_point_eV": 0.28, "in_120_atoms_with_four_k_points_eV": 0.35}, "charge_before": 1, "captures": "electron", "zero_phonon_line_eV": 1.28, "relaxation_energy_eV": 0.31, "mean_phonon_energy_meV": 32, "huang_rhys_factor": 9.7, "classical_barrier_to_nonradiative_capture_eV": 0.75, "emission_peak_if_radiative_eV": 0.97, "emission_width_at_300_K_eV": 0.32}}}}, "agreement": "The functionals r²SCAN+rVV10, HSE06 and DD-RSH-CAM agree that this defect can turn positive (a donor level) or negative (an acceptor level), and that it is stable at a charge of +3, +2, +1, 0 and −2. A level counts here however deep it is, and needn't dope the crystal. Further charges may be stable in each. Of the levels that can be compared, (+2/+1) differs most: r²SCAN+rVV10, HSE06 and DD-RSH-CAM put it 39%, 29% and 23% of the way up their gaps, and differ by 16% of the gap. These results aren't independent: the hybrids start from r²SCAN+rVV10's structures and spins, or from each other's, and try no other charge, and r²SCAN+rVV10 takes HSE06's band edges.", "formation_energy_from_the_elements_in_mid_gap": {"about": "The guest comes from its element at 0 K, and any atom that it replaces returns to its own, so no compound limits their chemical potentials. The Fermi level is in the middle of HSE06's gap, and each method has its own lowest charge there. The elements have r²SCAN's structures and magnetic orders in each method, but for weak moments and moves worth under 0.05 eV, and any change that r²SCAN found in a larger supercell is added in each. Unless it's noted otherwise, the r²SCAN and rev-vdW-DF2 values are VASP's, shifted by our DFT code's difference from it on single points in r²SCAN. The HSE06 value comes from the same code and supercells as its levels, with no dispersion forces. The rev-vdW-DF2 value comes from single points in VASP on r²SCAN's structures and spins, at each charge within 0.5 eV of the lowest in r²SCAN. HSE06's and rev-vdW-DF2's formation energies haven't been checked against measurements. The charge in mid-gap is 0 in r²SCAN+rVV10, 0 in HSE06, +1 in rev-vdW-DF2. HSE06's value rests on elemental Mo, and a hybrid is poorly suited to a metal with partly filled d bands.", "r²SCAN+rVV10": {"program": "VASP, shifted towards our DFT code", "charge": 0, "energy_eV": -0.12}, "HSE06": {"program": "our DFT code", "charge": 0, "energy_eV": -0.48, "by_charge_with_fermi_level_at_valence_band_top_eV": {"+3": -1.99, "+2": -1.66, "+1": -1.13, "0": -0.48, "−2": 2.57}}, "rev-vdW-DF2": {"program": "VASP, shifted towards our DFT code", "charge": 1, "energy_eV": 0.55}, "agreement": {"on_the_sign": "they disagree", "spread_eV": 1.03, "spread_as_percent_of_the_mean_size": 269}}, "explaining_quantities": {"about": "These are for the first supercell, and the charges that came out stable, except those whose energy is only an estimate. Each functional relaxes from the last one's structure, and stops once it's predicted to gain under 8 meV more (16 in r²SCAN, after its first step), so distances may be a few hundredths of an Å off its own minimum, or still the last one's. One k-point can split bonds that should be equal, by as much as 6% for a soft centre in a narrow gap, and so a splitting of that size doesn't show a real distortion. A guest's move off its site may be false too. Orbitals are Kohn–Sham ones at the supercell's one k-point, which misses the band edges, and count from that functional's own valence-band top with no correction for the cell's charge, so they aren't transition levels. The nearest atoms needn't all be bonded.", "host_band_edges_on_r²SCAN+rVV10's_structure_with_the_mean_potentials_aligned": {"r²SCAN+rVV10": {"valence_band_top_eV": 0.0, "conduction_band_bottom_eV": 1.45}, "HSE06": {"valence_band_top_eV": -0.23, "conduction_band_bottom_eV": 1.6}}, "host_static_permittivity_in_r²SCAN_principal_values": [11.1, 76.5, 126.2], "r²SCAN+rVV10": {"moments_and_shares": "within VASP's atomic spheres", "nearest_atoms_of_the_replaced_atom_Å": {"S": [2.47, 2.68, 2.68, 2.84, 2.84]}, "by_charge": {"+3": {"nearest_atoms_Å": {"S": [2.29, 2.31, 2.4, 2.41, 2.54, 2.66]}, "guest_off_its_site_Å": 0.24, "largest_move_of_a_host_atom_Å": 1.15, "the_cell's_moment_μB": 0, "highest_filled_orbital": {"eV": -0.12, "percent_on_the_guest": 2}, "lowest_empty_orbital": {"eV": 0.64, "percent_on_the_guest": 60}}, "+2": {"nearest_atoms_Å": {"S": [2.31, 2.36, 2.47, 2.48, 2.48, 2.66]}, "guest_off_its_site_Å": 0.25, "largest_move_of_a_host_atom_Å": 1.06, "the_cell's_moment_μB": 1, "moment_on_the_guest_μB": 0.93, "highest_filled_orbital": {"eV": 0.21, "percent_on_the_guest": 45}, "lowest_empty_orbital": {"eV": 0.67, "percent_on_the_guest": 56}}, "+1": {"nearest_atoms_Å": {"S": [2.42, 2.45, 2.47, 2.5, 2.53, 2.57]}, "guest_off_its_site_Å": 0.32, "largest_move_of_a_host_atom_Å": 0.95, "the_cell's_moment_μB": 2, "moment_on_the_guest_μB": 1.68, "highest_filled_orbital": {"eV": 0.37, "percent_on_the_guest": 46}, "lowest_empty_orbital": {"eV": 0.63, "percent_on_the_guest": 61}}, "0": {"nearest_atoms_Å": {"S": [2.43, 2.52, 2.53, 2.55, 2.56, 2.61]}, "guest_off_its_site_Å": 0.3, "largest_move_of_a_host_atom_Å": 0.85, "the_cell's_moment_μB": 3, "moment_on_the_guest_μB": 2.36, "highest_filled_orbital": {"eV": 0.46, "percent_on_the_guest": 53}, "lowest_empty_orbital": {"eV": 1.65, "percent_on_the_guest": 9}}, "-2": {"nearest_atoms_Å": {"S": [2.44, 2.48, 2.52, 2.54, 2.53, 2.54]}, "guest_off_its_site_Å": 0.29, "largest_move_of_a_host_atom_Å": 1.18, "the_cell's_moment_μB": 3, "moment_on_the_guest_μB": 2.31, "highest_filled_orbital": {"eV": 0.65, "percent_on_the_guest": 33}, "lowest_empty_orbital": {"eV": 1.65, "percent_on_the_guest": 7}}}}, "HSE06": {"moments_and_shares": "Hirshfeld's and Voronoi's, in our DFT code", "nearest_atoms_of_the_replaced_atom_Å": {"S": [2.44, 2.67, 2.67, 2.82, 2.83]}, "by_charge": {"+3": {"nearest_atoms_Å": {"S": [2.2, 2.23, 2.36, 2.43, 2.55, 2.75]}, "guest_off_its_site_Å": 0.28, "largest_move_of_a_host_atom_Å": 1.22, "the_cell's_moment_μB": 0, "highest_filled_orbital": {"eV": -0.16, "percent_on_the_guest": 1}, "lowest_empty_orbital": {"eV": 1.09, "percent_on_the_guest": 42}}, "+2": {"nearest_atoms_Å": {"S": [2.22, 2.34, 2.45, 2.45, 2.48, 2.73]}, "guest_off_its_site_Å": 0.25, "largest_move_of_a_host_atom_Å": 1.13, "the_cell's_moment_μB": 1, "moment_on_the_guest_μB": 0.91, "highest_filled_orbital": {"eV": 0.04, "percent_on_the_guest": 20}, "lowest_empty_orbital": {"eV": 1.17, "percent_on_the_guest": 38}}, "+1": {"nearest_atoms_Å": {"S": [2.4, 2.43, 2.43, 2.49, 2.53, 2.55]}, "guest_off_its_site_Å": 0.34, "largest_move_of_a_host_atom_Å": 0.96, "the_cell's_moment_μB": 2, "moment_on_the_guest_μB": 1.7, "highest_filled_orbital": {"eV": 0.11, "percent_on_the_guest": 23}, "lowest_empty_orbital": {"eV": 1.08, "percent_on_the_guest": 43}}, "0": {"nearest_atoms_Å": {"S": [2.43, 2.5, 2.52, 2.55, 2.56, 2.61]}, "guest_off_its_site_Å": 0.28, "largest_move_of_a_host_atom_Å": 0.87, "the_cell's_moment_μB": 3, "moment_on_the_guest_μB": 2.37, "highest_filled_orbital": {"eV": 0.26, "percent_on_the_guest": 28}, "lowest_empty_orbital": {"eV": 2.16, "percent_on_the_guest": 3}}, "-2": {"nearest_atoms_Å": {"S": [2.44, 2.45, 2.52, 2.52, 2.52, 2.54]}, "guest_off_its_site_Å": 0.27, "largest_move_of_a_host_atom_Å": 1.23, "the_cell's_moment_μB": 3, "moment_on_the_guest_μB": 2.31, "highest_filled_orbital": {"eV": 0.62, "percent_on_the_guest": 9}, "lowest_empty_orbital": {"eV": 2.08, "percent_on_the_guest": 3}}}}, "DD-RSH-CAM": {"moments_and_shares": "Hirshfeld's and Voronoi's, in our DFT code", "nearest_atoms_of_the_replaced_atom_Å": {"S": [2.44, 2.67, 2.67, 2.82, 2.83]}, "by_charge": {"+3": {"nearest_atoms_Å": {"S": [2.21, 2.23, 2.36, 2.42, 2.54, 2.73]}, "guest_off_its_site_Å": 0.27, "largest_move_of_a_host_atom_Å": 1.22, "the_cell's_moment_μB": 0, "highest_filled_orbital": {"eV": -0.17, "percent_on_the_guest": 1}, "lowest_empty_orbital": {"eV": 1.12, "percent_on_the_guest": 41}}, "+2": {"nearest_atoms_Å": {"S": [2.27, 2.33, 2.46, 2.46, 2.46, 2.64]}, "guest_off_its_site_Å": 0.24, "largest_move_of_a_host_atom_Å": 1.1, "the_cell's_moment_μB": 1, "moment_on_the_guest_μB": 1.04, "highest_filled_orbital": {"eV": -0.02, "percent_on_the_guest": 13}, "lowest_empty_orbital": {"eV": 1.0, "percent_on_the_guest": 35}}, "+1": {"nearest_atoms_Å": {"S": [2.41, 2.43, 2.45, 2.48, 2.53, 2.55]}, "guest_off_its_site_Å": 0.33, "largest_move_of_a_host_atom_Å": 0.96, "the_cell's_moment_μB": 2, "moment_on_the_guest_μB": 1.79, "highest_filled_orbital": {"eV": 0.03, "percent_on_the_guest": 17}, "lowest_empty_orbital": {"eV": 1.02, "percent_on_the_guest": 40}}, "0": {"nearest_atoms_Å": {"S": [2.43, 2.5, 2.52, 2.55, 2.57, 2.62]}, "guest_off_its_site_Å": 0.29, "largest_move_of_a_host_atom_Å": 0.86, "the_cell's_moment_μB": 3, "moment_on_the_guest_μB": 2.42, "highest_filled_orbital": {"eV": 0.14, "percent_on_the_guest": 20}, "lowest_empty_orbital": {"eV": 2.13, "percent_on_the_guest": 3}}, "-2": {"nearest_atoms_Å": {"S": [2.44, 2.46, 2.52, 2.53, 2.53, 2.54]}, "guest_off_its_site_Å": 0.28, "largest_move_of_a_host_atom_Å": 1.23, "the_cell's_moment_μB": 3, "moment_on_the_guest_μB": 2.36, "highest_filled_orbital": {"eV": 0.58, "percent_on_the_guest": 5}, "lowest_empty_orbital": {"eV": 2.06, "percent_on_the_guest": 2}}}}}, "structure": {"host": {"relaxed_in": "r²SCAN+rVV10", "relaxed_by": "our DFT code", "cell": {"a": 11.467, "b": 3.841, "c": 11.223}, "sites": [["Sb", "4c", 0.029, 0.25, 0.1735], ["Sb", "4c", 0.3524, 0.25, 0.9652], ["S", "4c", 0.0497, 0.25, 0.6223], ["S", "4c", 0.2047, 0.25, 0.3092], ["S", "4c", 0.3759, 0.25, 0.561]], "starting_structure": "a calculated one from the Materials Project"}, "defect_in_r²SCAN+rVV10": {"supercell_vectors_Å": [[0.0, 0.0, -11.223], [0.0, -11.467, 0.0], [-11.522, 0.0, 0.0]], "the_16_nearest_atoms_from_the_guest_by_charge_Å": {"+3": [["S", 0.13, 2.08, -0.95], ["S", -1.65, -0.72, -1.44], ["S", 0.97, -2.05, 0.8], ["S", -1.62, 0.69, 1.65], ["S", 1.85, -0.67, -1.61], ["S", 1.82, 0.95, 1.69], ["Sb", -1.73, 3.14, 0.97], ["Sb", 3.78, -0.13, 0.13], ["S", -2.38, -2.77, 1.19], ["Sb", -3.88, -0.11, 0.1], ["Sb", 1.96, 1.3, -3.17], ["Sb", -1.84, 1.28, -3.28], ["Sb", 2.05, 3.31, 0.89], ["Sb", -0.33, -3.53, 2.37], ["S", 0.06, 0.11, -4.42], ["S", -0.3, -1.72, 4.07]], "+2": [["S", -1.68, -0.7, -1.43], ["S", 0.07, 2.18, -0.89], ["S", 0.99, -2.1, 0.85], ["S", 1.81, -0.62, -1.57], ["S", -1.66, 0.79, 1.66], ["S", 1.79, 0.95, 1.73], ["Sb", -1.79, 3.21, 0.88], ["Sb", 3.79, -0.1, 0.17], ["S", -2.37, -2.72, 1.25], ["Sb", -3.86, -0.07, 0.17], ["Sb", 1.92, 1.38, -3.11], ["Sb", -1.88, 1.32, -3.23], ["Sb", 1.99, 3.31, 0.91], ["Sb", -0.31, -3.51, 2.41], ["S", 0.03, 0.18, -4.37], ["S", -0.32, -1.7, 4.12]], "+1": [["S", -0.07, 2.21, -0.99], ["S", -1.83, -0.68, -1.49], ["S", 1.72, -0.65, -1.65], ["S", 0.91, -2.18, 0.81], ["S", 1.66, 0.98, 1.63], ["S", -1.8, 0.84, 1.62], ["Sb", 3.73, -0.1, 0.06], ["Sb", -1.91, 3.22, 0.76], ["Sb", 1.84, 3.32, 0.75], ["S", -2.49, -2.72, 1.18], ["Sb", -3.88, -0.11, 0.13], ["Sb", 1.79, 1.35, -3.18], ["Sb", -2.01, 1.27, -3.16], ["Sb", -0.44, -3.57, 2.33], ["S", -0.47, -1.72, 4.03], ["S", 3.76, 2.17, -0.93]], "0": [["S", -0.1, 2.19, -1.05], ["S", 1.73, -0.69, -1.7], ["S", 1.7, 0.97, 1.6], ["S", -1.85, -0.77, -1.57], ["S", -1.83, 0.85, 1.57], ["S", 0.97, -2.29, 0.8], ["Sb", 3.71, -0.14, -0.01], ["Sb", 1.81, 3.28, 0.68], ["Sb", -1.94, 3.21, 0.68], ["Sb", -3.84, -0.15, 0.05], ["S", -2.47, -2.76, 1.11], ["Sb", 1.77, 1.3, -3.24], ["Sb", -2.03, 1.21, -3.17], ["Sb", -0.43, -3.66, 2.24], ["S", -0.48, -1.78, 3.95], ["S", 3.75, 2.13, -0.99]], "-2": [["S", -0.08, 2.22, -1.02], ["S", 0.93, -2.21, 0.61], ["S", -1.83, -0.79, -1.54], ["S", -1.79, 0.8, 1.61], ["S", 1.77, -0.66, -1.69], ["S", 1.72, 0.91, 1.63], ["Sb", 3.69, -0.22, 0.05], ["Sb", -1.93, 3.17, 0.72], ["Sb", -3.78, -0.29, 0.12], ["Sb", 1.84, 3.24, 0.76], ["S", -2.49, -2.78, 1.13], ["Sb", -2.0, 1.22, -3.12], ["Sb", 1.85, 1.32, -3.22], ["S", -0.08, 0.18, -4.43], ["S", 3.82, 2.08, -0.92], ["Sb", 0.29, -3.8, 2.32]]}}}, "notes": {"on all the methods": ["Charges from +3 to −3 were calculated, in a supercell of 60 atoms whose images lie 11.2 Å apart. There, at one mean-value k-point, away from Γ, VASP relaxed 177 defect structures with PBEsol, and then, with r²SCAN+rVV10, the best at each charge that the defect held. A relaxation stops, often at its first step in the second functional, once it is predicted to gain under 4 meV more in the first or 8 meV in the second (16 after its first step), and that gain is counted. One that runs out of steps may have up to 50 meV left. The size correction (after Kumagai and Oba) uses a static permittivity of 11 to 126 by axis. Of the structures in PBEsol, 84 began from random distortions on the reported site, at charges of +3, +2, +1, 0, −1, −2 and −3, and two of these came to no usable end. Where PBEsol left other forms near the best there, the lowest few were relaxed in r²SCAN+rVV10 too. Last, two in PBEsol began from the best structure of a nearby charge. That stage, with its finds carried to nearby charges, lowered the first supercell's own state by 0.19 eV at −3. Since the first supercell's size can decide between close structures, twelve more of them, at charges of +3, +2, +1, 0, −1 and −3, were relaxed in r²SCAN+rVV10 in a larger one too. No clearly lower state came of that. Each of two sites of Sb had its own search through the charges. The numbers here are for the site Sb2, on which the defect costs least in r²SCAN+rVV10, to within 0.05 eV, at a charge of 0.", "The levels on the other site are only for information, and are from r²SCAN+rVV10's energies in the first supercell, counted from HSE06's valence-band top. On Sb1 it costs 0.31 eV more in mid-gap, and has (+3/+2) at 0.66 eV; (+2/0) at 0.81 eV; (0/−2) at 1.26 eV.", "The search was cut short on the side of more negative charges, so one that isn't counted may be stable near the conduction band.", "Only the nearest neighbours are listed, so longer bonds may be left out.", "An element's sites are numbered in the order in which the structure lists them.", "Every value leaves out spin–orbit coupling, which in r²SCAN+rVV10 narrows the host's gap by 0.06 eV (4%).", "The host was relaxed with its symmetry kept. On a coarser k-mesh that both codes took, VASP's gap with the supercell's PAW files differs from our DFT code's in HSE06 by −0.042 eV (−2.3%), and in DD-RSH-CAM by −0.082 eV (−4.5%). The conduction-band bottom is set by our DFT code's gap, so depths below it from VASP's cells would change by as much against VASP's own.", "DD-RSH-CAM's share of exact exchange comes from the electronic permittivity in r²SCAN, and wasn't made self-consistent. Fitted to the screening in the random-phase approximation on r²SCAN's bands, its inverse range is 1.24 Å⁻¹.", "The search can still miss a lower structure. In 91 settled defects of a random sample, twelve further random starting structures at each charge that they held lowered the least energy at some Fermi level by over 0.1 eV in 11, in r²SCAN's first supercell. The median of those falls was 0.4 eV (17% of the gap), and the largest 1.9 eV. Counting unstable charges too, 27 of 424 states fell by over 0.1 eV. This record's values include no such further random structures.", "At a charge of −3, the stage with random starts replaced the search's earlier state, for a gain of under 0.5 eV. That earlier state may not have gone on to any larger supercell or hybrid, where it could be the lower. ", "To scale any error here, 0.1 eV is 5.5% of this crystal's gap in HSE06. The tests and other runs of ours that the methods' notes cite mostly used earlier builds of the programs."], "on r²SCAN+rVV10": ["Aligned by the mean electrostatic potential, HSE06's valence-band top lies 0.23 eV below r²SCAN+rVV10's, and its conduction-band bottom 0.15 eV above r²SCAN+rVV10's, whose gap is 1.45 eV with the supercell's settings. Unless it is said below, a deep level stays put while those edges move, so its depth changes by that edge's shift.", "With r²SCAN+rVV10, VASP also relaxed the states that are stable or nearly so in a larger supercell, of 120 atoms whose images lie 16.0 Å apart, and corrected them likewise. That changed their energies by +0.10 eV at +3, −0.04 eV at +2, −0.07 eV at +1, −0.06 eV at 0, +0.05 eV at −1, +0.20 eV at −2 and +0.25 eV at −3. In that cell they and the perfect crystal were last relaxed with four k-points in place of one, which by itself changed their energies by up to 0.02 eV. The results include those changes, while the structures and the relaxation that follows a capture are the first cell's. Any other charge takes the change of the nearest one that was repeated. Counting from the valence-band top, the first cell alone gave (+3/+2) at 0.65 eV; (+2/0) at 0.74 eV; (0/−2) at 1.33 eV; (−2/−3) at 1.81 eV. A still larger cell might move (+3/+2) and (0/−2) by up to as much again, either way.", "The level (0/−2) takes more than one electron at once, but there the charge −1 lies 0.06 eV higher, so near that a negative U isn't shown.", "At a charge of +3, it has 6 S at 2.29 to 2.66 Å, where Sb had 5 S at 2.47 to 2.84 Å, and one S atom has moved 1.2 Å towards the defect's site. At a charge of +2, with one unpaired electron and 77% of the atoms' spin on one Mo, it has 6 S at 2.31 to 2.66 Å, where Sb had 5 S at 2.47 to 2.84 Å, and lies 0.3 Å off the site, and one S atom has moved 1.1 Å towards the defect's site. At a charge of +1, with two unpaired electrons and 86% of the atoms' spin on one Mo, it has 6 S at 2.42 to 2.57 Å, where Sb had 5 S at 2.47 to 2.84 Å, and lies 0.3 Å off the site, and one S atom has moved 1.0 Å towards the defect's site. At a charge of 0, with three unpaired electrons and 89% of the atoms' spin on one Mo, it has 6 S at 2.43 to 2.61 Å, where Sb had 5 S at 2.47 to 2.84 Å, and lies 0.3 Å off the site, and one S atom has moved 0.8 Å towards the defect's site. At a charge of −2, with three unpaired electrons and 89% of the atoms' spin on one Mo, it has 6 S at 2.44 to 2.54 Å, where Sb had 5 S at 2.47 to 2.84 Å, and lies 0.3 Å off the site, and one S atom has moved 1.2 Å towards the defect's site.", "At a charge of +1 the defect can capture an electron from the conduction-band bottom, which frees 1.08 eV. The atoms then move, by 2.4 amu^½ Å in mass-weighted distance, and give 0.28 eV to phonons, so the emission peaks at 0.80 eV. Of that relaxation, 0.13 eV is the correction for the cell's size, mostly for the ions' polarisation beyond it. The motion and its forces are only those within the cell. By the forces that set off that motion, the phonons' mean energy is 27 meV, and so the Huang–Rhys factor is 10. That makes the band 0.20 eV wide at half its height in the cold, and 0.30 eV at 300 K. The two states' parabolas cross 0.57 eV up, which is the classical barrier to capture without light. Any error in HSE06's gap passes into these energies. Stiff modes rule the phonons' mean energy, so the Huang–Rhys factor is a lower bound. This isn't the light of a transition within Mo's own d or f shells, which wasn't calculated. In our tests of an earlier version of this method in GaN, emission peaks were 0.15 to 0.9 eV too low, or 4 to 26% of its gap.", "Where Mo has a partly filled d or f shell, its levels are less sure, since r²SCAN misplaces such a shell.", "With the Fermi level less than 0.06 eV above the valence-band top its energy is below zero, so it would form until it had pushed the Fermi level back.", "By this method, the last two electrons at a charge of −2 leave the spin as it was, and this Mo's bonds about as long. So they may be a pair that the perfect crystal would trap too, which wasn't calculated, and that charge may not be the defect's own. The charges +2 and +1 are stable by 0.10 eV at most, which is within this method's error, so they may not all be stable.", "The chemical potentials rest on energies at 0 K in r²SCAN+rVV10, by our DFT code, of the elements, the host and any competing phases, each relaxed within its symmetry and searched for lower magnetic states in small cells. Those phases were picked from lists of known and predicted crystals by earlier calculations and learned potentials' estimates, so one may have been missed. Unmeasured cells that seem to be only the host with a little of the guest weren't counted."], "on HSE06": ["Our DFT code then relaxed the perfect cell and eight of the defect's structures in HSE06, on the same lattice but without dispersion forces. The perfect cell's atoms moved by up to 0.03 Å, which gained 0.14 eV, and the defect's structures were given the same moves beforehand. The valence-band top and the gap of 1.84 eV are HSE06's by our DFT code for the crystal's own cell, whose atoms were relaxed likewise, but on a k-mesh and with its symmetry kept. That widened the gap by 0.01 eV.", "At each structure's end our DFT code searched for a lower electronic state, with the net spin free. The atoms were held in that search, so it can miss a state that is lower only once they have moved. For the states that count it found none more than 0.03 eV lower.", "With r²SCAN+rVV10, VASP also relaxed the states that are stable or nearly so in a larger supercell, of 120 atoms whose images lie 16.0 Å apart, and corrected them likewise. That changed their energies by +0.10 eV at +3, −0.04 eV at +2, −0.07 eV at +1, −0.06 eV at 0, +0.05 eV at −1, +0.20 eV at −2 and +0.25 eV at −3. In that cell they and the perfect crystal were last relaxed with four k-points in place of one, which by itself changed their energies by up to 0.02 eV. HSE06 wasn't run in that cell, and its energies at those charges are given the same changes. A still larger cell might move a level by up to as much again, either way. Any other charge takes the change of the nearest one that was repeated.", "As the Fermi level rises through the gap, the defect's charge goes from +3 to +2, then +1, then 0, then −2. (+3/+2) lies 0.32 eV above the valence-band top and 1.51 eV below the conduction-band bottom. (+2/+1) lies 0.53 eV above the valence-band top and 1.30 eV below the conduction-band bottom. (+1/0) lies 0.64 eV above the valence-band top and 1.19 eV below the conduction-band bottom. (0/−2) lies 1.53 eV above the valence-band top and 0.31 eV below the conduction-band bottom. It takes more than one electron at once, but there the charge −1 lies 0.06 eV higher, so near that a negative U isn't shown.", "Counting from the valence-band top, the study from r²SCAN+rVV10's energies, in HSE06's gap of 1.83 eV on r²SCAN's structure, has (+3/+2) at 0.51 eV; (+2/+1) at 0.71 eV; (+1/0) at 0.75 eV; (0/−2) at 1.46 eV.", "At a charge of +3, it has 6 S at 2.20 to 2.75 Å, where Sb had 5 S at 2.43 to 2.83 Å, and lies 0.3 Å off the site, and one S atom has moved 1.2 Å towards the defect's site. At a charge of +2, with one unpaired electron and 73% of the atoms' spin on one Mo, it has 6 S at 2.22 to 2.73 Å, where Sb had 5 S at 2.43 to 2.83 Å, and one S atom has moved 1.1 Å towards the defect's site. At a charge of +1, with two unpaired electrons and 77% of the atoms' spin on one Mo, it has 6 S at 2.40 to 2.55 Å, where Sb had 5 S at 2.43 to 2.83 Å, and lies 0.3 Å off the site, and one S atom has moved 1.0 Å towards the defect's site. At a charge of 0, with three unpaired electrons and 79% of the atoms' spin on one Mo, it has 6 S at 2.43 to 2.61 Å, where Sb had 5 S at 2.43 to 2.83 Å, and lies 0.3 Å off the site, and one S atom has moved 0.9 Å towards the defect's site. At a charge of −2, with three unpaired electrons and 77% of the atoms' spin on one Mo, it has 6 S at 2.44 to 2.54 Å, where Sb had 5 S at 2.43 to 2.83 Å, and lies 0.3 Å off the site, and one S atom has moved 1.2 Å towards the defect's site.", "The defect's own relaxation in HSE06 gained 0.11 eV at +3, 0.08 eV at +2, 0.08 eV at +1, 0.04 eV at 0, 0.03 eV at −1, 0.05 eV at −2 and 0.10 eV at −3.", "At a charge of +1 the defect can capture an electron from the conduction-band bottom, which frees 1.19 eV. The atoms then move, by 3.2 amu^½ Å in mass-weighted distance, and give 0.33 eV to phonons, so the emission peaks at 0.87 eV. Of that relaxation, 0.14 eV is the correction for the cell's size, mostly for the ions' polarisation beyond it. The motion and its forces are only those within the cell. By the forces that set off that motion, the phonons' mean energy is 33 meV, and so the Huang–Rhys factor is 10. That makes the band 0.24 eV wide at half its height in the cold, and 0.32 eV at 300 K. The two states' parabolas cross 0.58 eV up, which is the classical barrier to capture without light. Any error in HSE06's gap passes into these energies. Stiff modes rule the phonons' mean energy, so the Huang–Rhys factor is a lower bound. This isn't the light of a transition within Mo's own d or f shells, which wasn't calculated. This hybrid's light, as it's calculated here, wasn't checked against measurement.", "Where Mo has a partly filled d or f shell, its levels are less sure, since its starting structures and spins come from semilocal functionals, and a hybrid too can misplace such a shell.", "The charges +2 and +1 are stable by 0.11 eV at most, which is within this method's error, so they may not all be stable. In the study in r²SCAN, the last two electrons at a charge of −2 leave the spin as it was, and this Mo's bonds about as long. So they may be a pair that the perfect crystal would trap too, which wasn't calculated, and that charge may not be the defect's own."], "on DD-RSH-CAM": ["Our DFT code then relaxed the perfect cell and eight of the defect's structures in DD-RSH-CAM, on the same lattice but without dispersion forces. The perfect cell's atoms moved by up to 0.03 Å, which gained 0.10 eV, and the defect's structures were given the same moves beforehand. The valence-band top and the gap of 1.81 eV are DD-RSH-CAM's by our DFT code for the crystal's own cell, whose atoms were relaxed likewise, but on a k-mesh and with its symmetry kept. That widened the gap by 0.01 eV. DD-RSH-CAM's share of exact exchange falls from 100% at short range to 9% at long range, which is the inverse of the crystal's electronic permittivity, and is half way between at 0.4 Å.", "At each structure's end our DFT code searched for a lower electronic state, with the net spin free. The atoms were held in that search, so it can miss a state that is lower only once they have moved. For the states that count it found none more than 0.03 eV lower.", "With r²SCAN+rVV10, VASP also relaxed the states that are stable or nearly so in a larger supercell, of 120 atoms whose images lie 16.0 Å apart, and corrected them likewise. That changed their energies by +0.10 eV at +3, −0.04 eV at +2, −0.07 eV at +1, −0.06 eV at 0, +0.05 eV at −1, +0.20 eV at −2 and +0.25 eV at −3. In that cell they and the perfect crystal were last relaxed with four k-points in place of one, which by itself changed their energies by up to 0.02 eV. DD-RSH-CAM wasn't run in that cell, and its energies at those charges are given the same changes. A still larger cell might move a level by up to as much again, either way. Any other charge takes the change of the nearest one that was repeated.", "As the Fermi level rises through the gap, the defect's charge goes from +3 to +2, then +1, then 0, then −2. (+3/+2) lies 0.29 eV above the valence-band top and 1.53 eV below the conduction-band bottom. (+2/+1) lies 0.41 eV above the valence-band top and 1.40 eV below the conduction-band bottom. (+1/0) lies 0.53 eV above the valence-band top and 1.28 eV below the conduction-band bottom. (0/−2) lies 1.50 eV above the valence-band top and 0.31 eV below the conduction-band bottom. It takes more than one electron at once, but there the charge −1 lies 0.08 eV higher, so near that a negative U isn't shown.", "Counting from the valence-band top, the study from r²SCAN+rVV10's energies, in HSE06's gap of 1.8 eV, has (+3/+2) at 0.51 eV; (+2/+1) at 0.71 eV; (+1/0) at 0.75 eV; (0/−2) at 1.46 eV. That puts (+3/+2) 1.32 eV, (+2/+1) 1.11 eV, (+1/0) 1.08 eV and (0/−2) 0.37 eV below HSE06's conduction-band bottom.", "At a charge of +3, it has 6 S at 2.21 to 2.73 Å, where Sb had 5 S at 2.44 to 2.83 Å, and lies 0.3 Å off the site, and one S atom has moved 1.2 Å towards the defect's site. At a charge of +2, with one unpaired electron and 74% of the atoms' spin on one Mo, it has 6 S at 2.27 to 2.64 Å, where Sb had 5 S at 2.44 to 2.83 Å, and one S atom has moved 1.1 Å towards the defect's site. At a charge of +1, with two unpaired electrons and 78% of the atoms' spin on one Mo, it has 6 S at 2.41 to 2.55 Å, where Sb had 5 S at 2.44 to 2.83 Å, and lies 0.3 Å off the site, and one S atom has moved 1.0 Å towards the defect's site. At a charge of 0, with three unpaired electrons and 81% of the atoms' spin on one Mo, it has 6 S at 2.43 to 2.62 Å, where Sb had 5 S at 2.44 to 2.83 Å, and lies 0.3 Å off the site, and one S atom has moved 0.9 Å towards the defect's site. At a charge of −2, with three unpaired electrons and 79% of the atoms' spin on one Mo, it has 6 S at 2.44 to 2.54 Å, where Sb had 5 S at 2.44 to 2.83 Å, and lies 0.3 Å off the site, and one S atom has moved 1.2 Å towards the defect's site.", "The defect's own relaxation in DD-RSH-CAM gained 0.09 eV at +3, 0.04 eV at +2, 0.07 eV at +1, 0.03 eV at 0, 0.03 eV at −1, 0.04 eV at −2 and 0.06 eV at −3.", "At a charge of +1 the defect can capture an electron from the conduction-band bottom, which frees 1.28 eV. The atoms then move, by 3.1 amu^½ Å in mass-weighted distance, and give 0.31 eV to phonons, so the emission peaks at 0.97 eV. Of that relaxation, 0.14 eV is the correction for the cell's size, mostly for the ions' polarisation beyond it. The motion and its forces are only those within the cell. By the forces that set off that motion, the phonons' mean energy is 32 meV, and so the Huang–Rhys factor is 9.7. That makes the band 0.24 eV wide at half its height in the cold, and 0.32 eV at 300 K. The two states' parabolas cross 0.75 eV up, which is the classical barrier to capture without light. Any error in DD-RSH-CAM's gap passes into these energies. Stiff modes rule the phonons' mean energy, so the Huang–Rhys factor is a lower bound. This isn't the light of a transition within Mo's own d or f shells, which wasn't calculated. This hybrid's light, as it's calculated here, wasn't checked against measurement.", "Where Mo has a partly filled d or f shell, its levels are less sure, since its starting structures and spins come from semilocal functionals, and a hybrid too can misplace such a shell. That near the valence-band top, and at so high a charge, (+3/+2) may not lie in the gap at all, given the error of the correction for the cell's size.", "The charges +2 and +1 are stable by 0.06 eV at most, which is within this method's error, so they may not all be stable. In the study in r²SCAN, the last two electrons at a charge of −2 leave the spin as it was, and this Mo's bonds about as long. So they may be a pair that the perfect crystal would trap too, which wasn't calculated, and that charge may not be the defect's own."]}, "run_times": ["HSE06 single point, with a search for lower states, in our DFT code, 2 runs (60 atoms): 132 to 201 s each on 8 vCPUs (AMD EPYC).", "HSE06 relaxation, with a search for lower states, in our DFT code (60 atoms): 11 s on one H100.", "HSE06 band edges of the host in our DFT code, 2 runs (20 atoms): 21 to 49 s each on 16 vCPUs (AMD EPYC, Intel Xeon).", "HSE06 relaxation of the host's own cell in our DFT code (20 atoms): 162 s on 8 vCPUs (Intel Xeon).", "HSE06 relaxation, with a search for lower states, in our DFT code, 9 runs (60 atoms): 366 to 2,666 s each on 8 vCPUs (AMD EPYC, Intel Xeon).", "DD-RSH-CAM single point, with a search for lower states, in our DFT code, 2 runs (60 atoms): 189 to 238 s each on 8 vCPUs (AMD EPYC).", "DD-RSH-CAM relaxation, with a search for lower states, in our DFT code, 9 runs (60 atoms): 157 to 3,523 s each on 8 vCPUs (AMD EPYC, Intel Xeon).", "DD-RSH-CAM band edges of the host in our DFT code, 2 runs (20 atoms): 25 to 55 s each on 16 vCPUs (AMD EPYC, Intel Xeon).", "DD-RSH-CAM relaxation of the host's own cell in our DFT code (20 atoms): 129 s on 8 vCPUs (AMD EPYC).", "HSE06 single point of a reference in our DFT code, 2 runs (1 to 2 atoms): 11 to 18 s each on 8 vCPUs (AMD EPYC).", "r²SCAN+rVV10 single point, with a search for lower states, in our DFT code, 6 runs (60 atoms): 42 to 134 s each on 8 vCPUs (AMD EPYC, Intel Xeon).", "r²SCAN+rVV10 single point of a reference in our DFT code, 2 runs (1 to 2 atoms): 4 to 10 s each on 8 vCPUs (AMD EPYC).", "G₀W₀ of the host in our DFT code (20 atoms): 51 s on 16 vCPUs (AMD EPYC).", "G₀W₀ of a doped supercell in our DFT code (60 atoms): 78 s on 16 vCPUs (AMD EPYC)."]}